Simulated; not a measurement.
{"formula": "CoH6C4O6", "space_group": "P2_1/c", "property": "a calculation that gave no result", "of": {"calculation": "the peeling of one layer"}, "method": {"name": "the peeling of one layer, for the crystal as relaxed in r²SCAN+U+rVV10 (U = 2.3 eV on Co)", "program": "The DFT code for the ground state"}, "notes": ["Those differ slightly, which adds to the error of any difference between the runs, and can by itself fail a check.", "The remaining notes are on the crystal's structure and ground state.", "In our tests on oxides, the gap in r²SCAN with a U missed measured ones by 0.5 eV on average, and was about as often too wide as too narrow.", "r²SCAN+U+rVV10 can choose the wrong magnetic order, or give one to a crystal that really has none."], "caution": "The crystal's structure or ground state is in some doubt; see the notes after the results.", "structure": {"cell": {"a": 5.045, "b": 6.822, "c": 9.13, "beta": 109.6}, "sites": [["Co", "2a", 0, 0, 0], ["H", "4e", 0.2199, -0.0061, 0.4122], ["H", "4e", 0.3447, 0.1882, 0.3231], ["H", "4e", 0.473, 0.2032, 0.0675], ["C", "4e", 0.0966, 0.6957, 0.2144], ["C", "4e", 0.203, 0.1512, 0.3871], ["O", "4e", 0.1959, 0.6125, 0.3453], ["O", "4e", 0.2386, 0.6855, 0.6655], ["O", "4e", 0.2709, 0.2401, 0.0282]], "relaxed_in": "r²SCAN+U+rVV10 (U = 2.3 eV on Co)", "starting_structure": "a measured one from the Crystallography Open Database"}, "ground_state": {"method": "r²SCAN+U+rVV10", "program": "dft", "energy_above_hull_meV_per_atom": 152, "magnetic_order": "antiferromagnetic"}, "notes_on_the_results": {"notes": ["One of the crystal's layers was to be taken out into vacuum, but its electrons with a U went into other orbitals than they fill in the crystal.", "The remaining notes are on the crystal's structure and ground state.", "The crystal's relaxation moved far from the starting structure.", "Its volume ends 13% smaller and its cell's b ends 13% shorter than in the measured structure from which it began. The calculation leaves out thermal and zero-point expansion."]}, "run_times": {"this_calculation": ["r²SCAN+U+rVV10 single point, 2 runs (34 atoms, spin-polarised): 15 s (72 k-points) and 94 s (12 k-points, cell with vacuum) on 16 vCPUs (AMD EPYC).", "r²SCAN+U+rVV10 single point (34 atoms, 12 k-points, spin-polarised, cell with vacuum): 4.8 min on 16 vCPUs (AMD EPYC).", "Together these used 1.8 vCPU-hours."]}}